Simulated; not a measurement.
{"material": "amorphous Ho₀.₇Si₀.₃O₁.₆₅ on GaN", "family": "amorphous insulators on GaN and silicon carbide", "design": {"channel": "GaN", "host": "Ho", "guest": "Si", "share": 0.3, "nitrogen": 0}, "what": "one cell of amorphous Ho₀.₇Si₀.₃O₁.₆₅", "formula": "Ho28O66Si12", "method": "Quenched from the melt with the learned potential PET-MAD, which also gave the vibrations, and relaxed with its cell in r²SCAN (our DFT code). The gap with vibrations is from one snapshot, so its difference from the gap at rest is noisy. A gap is at Γ. It passes over one filled level for every 20 anions, and up to as many empty ones that are spread over fewer than ten atoms. The optical permittivity is from r²SCAN in VASP.", "check_against_measurements": {"summary": "Barriers for holes were compared with 18 photoemission values from three groups, mostly of simple oxides on GaN. A change of insulator within one group's values was 0.63 eV off, against 1.03 eV for predicting no change, but among the metal oxides alone it was hardly better than predicting no change. Barriers for electrons failed the same check (1.6 eV off, no better than no change), and oxynitrides, the interface's own dipole and the other properties are unchecked.", "properties": {"barrier for holes": {"bar": "missed, with an error in a change of 0.63 eV, where 0.5 was allowed and predicting no change gives 1.03", "least_change_taken_as_resolved": "0.65 eV"}}, "failed": {"barrier for electrons": "an error in a change of 1.63 eV, against a bar of 0.50 and 1.60 for predicting no change"}}, "known_limit": "Against 12 measured cases on GaN and SiC, ten of this method's conduction edges were within about 0.8 eV, as often high as low. MgO's was about 3 eV too low, and that of an oxide of Al and Ti 1.5 eV too high. So a change in the barrier for electrons between insulators was no better than predicting none. Where our DFT code holds a lanthanide's 4f shell in the core, it uses pslibrary's PAW files with an added f projector. That projector was set by agreement with VASP, so a repeat in VASP isn't wholly independent.", "caveats": ["The learned potential treated Ho as Y. DFT has Ho with its 4f shell in the core, so the edges leave out any 4f levels.", "By our own rule, a cell is partly crystallised if its cations' strongest Bragg peak is over half a perfect crystal's. Glassy ones have 0.15 to 0.4 of it, and some lie between.", "The hybrid's gaps of these glasses can miss those of real films by about 2 eV either way. Silica's is 9.9 eV against a measured 8.9 (Afanas'ev and Stesmans, 2000), and MgO's barriers on GaN are 2.3 eV for holes and 0.1 for electrons, against a measured 1.2 and 2.8 (Supardan and colleagues, 2019)."], "quench_ps": 13.8, "partly_crystallised": false, "density_g_cm3": 6.73, "optical_permittivity_zz": 3.291, "gap_ev": {"r2scan": 4.53, "hse06": 5.556, "dielectric_dependent_pbe0": 6.796, "dielectric_dependent_pbe0_with_vibrations": 6.581}, "cations": {"Ho": {"anions_around": 6.607, "median_bond_angstrom": 2.294}, "Si": {"anions_around": 4.0, "median_bond_angstrom": 1.637}}, "largest_force_left_ev_angstrom": 0.047, "structure_from_learned_potential": {"lattice_angstrom": [[11.536, 0.0, 0.0], [0.0, 11.536, 0.0], [0.0, 0.0, 11.536]], "sites_fractional": [["O", 0.3737, 0.9087, 0.055], ["Ho", 0.327, 0.6774, 0.2148], ["Ho", 0.1468, 0.4763, 0.4845], ["Si", 0.9319, 0.2685, 0.4324], ["Ho", 0.0165, 0.7052, 0.2371], ["Ho", 0.5023, 0.2841, 0.8818], ["O", 0.8401, 0.2605, 0.322], ["O", 0.1027, 0.3552, 0.6234], ["O", 0.155, 0.9968, 0.5029], ["O", 0.7775, 0.5235, 0.6078], ["O", 0.037, 0.1893, 0.3881], ["O", 0.3201, 0.5793, 0.3989], ["Si", 0.5504, 0.887, 0.2546], ["Si", 0.2281, 0.0548, 0.6059], ["O", 0.7178, 0.7693, 0.4756], ["Si", 0.7531, 0.2905, 0.8658], ["Ho", 0.1913, 0.9449, 0.0774], ["Ho", 0.7945, 0.8718, 0.3325], ["Ho", 0.76, 0.1114, 0.6176], ["Ho", 0.9808, 0.9299, 0.5481], ["O", 0.9145, 0.7808, 0.6489], ["O", 0.8975, 0.518, 0.8147], ["O", 0.6741, 0.6506, 0.956], ["O", 0.8976, 0.8032, 0.1206], ["O", 0.0952, 0.5345, 0.2913], ["Ho", 0.5755, 0.8154, 0.5656], ["Ho", 0.9833, 0.4481, 0.967], ["O", 0.8743, 0.2699, 0.8019], ["O", 0.0985, 0.2912, 0.9262], ["Si", 0.3059, 0.833, 0.714], ["O", 0.4785, 0.5531, 0.5743], ["O", 0.8086, 0.9269, 0.95], ["Si", 0.9209, 0.8504, 0.9886], ["O", 0.219, 0.3445, 0.319], ["O", 0.7052, 0.4651, 0.1809], ["Ho", 0.7033, 0.5647, 0.7781], ["O", 0.8994, 0.0158, 0.7178], ["Ho", 0.0108, 0.1096, 0.8632], ["Ho", 0.6786, 0.1344, 0.3267], ["O", 0.5739, 0.9367, 0.9459], ["O", 0.3121, 0.3206, 0.8976], ["O", 0.3328, 0.9596, 0.6448], ["O", 0.2567, 0.4796, 0.1402], ["Ho", 0.2173, 0.1412, 0.3543], ["Ho", 0.04, 0.6678, 0.7639], ["O", 0.5289, 0.3783, 0.0537], ["O", 0.0342, 0.9312, 0.9727], ["O", 0.4564, 0.1166, 0.9686], ["O", 0.6572, 0.2321, 0.1593], ["Ho", 0.462, 0.246, 0.5039], ["O", 0.3294, 0.3949, 0.5374], ["O", 0.9615, 0.408, 0.437], ["O", 0.4474, 0.2063, 0.7162], ["O", 0.2882, 0.5221, 0.727], ["O", 0.1983, 0.0995, 0.9503], ["O", 0.6287, 0.9719, 0.6737], ["O", 0.0307, 0.579, 0.5916], ["Ho", 0.9223, 0.409, 0.6549], ["O", 0.9674, 0.8108, 0.3956], ["Ho", 0.885, 0.4532, 0.2613], ["Ho", 0.8642, 0.6533, 0.5073], ["O", 0.8453, 0.6304, 0.3113], ["O", 0.4795, 0.5869, 0.8085], ["O", 0.5479, 0.0038, 0.1612], ["Ho", 0.4016, 0.3287, 0.2126], ["O", 0.2666, 0.2477, 0.1086], ["O", 0.646, 0.742, 0.7237], ["O", 0.3915, 0.8565, 0.8216], ["O", 0.2919, 0.1632, 0.5422], ["O", 0.8805, 0.2426, 0.5579], ["O", 0.7651, 0.3534, 0.9958], ["Ho", 0.2522, 0.3002, 0.6998], ["Si", 0.6625, 0.3601, 0.1002], ["Ho", 0.2953, 0.5235, 0.9402], ["Si", 0.4783, 0.9946, 0.0354], ["O", 0.4846, 0.4126, 0.3798], ["O", 0.1282, 0.0527, 0.2143], ["O", 0.8071, 0.0361, 0.2196], ["O", 0.3776, 0.7294, 0.6434], ["O", 0.9185, 0.7533, 0.8878], ["O", 0.1731, 0.806, 0.7285], ["O", 0.6045, 0.9511, 0.3686], ["O", 0.6592, 0.3747, 0.8008], ["O", 0.1216, 0.5651, 0.913], ["Ho", 0.5134, 0.7428, 0.9293], ["Ho", 0.7315, 0.067, 0.0425], ["Ho", 0.7527, 0.6528, 0.1215], ["Si", 0.403, 0.5931, 0.6901], ["O", 0.178, 0.7744, 0.173], ["O", 0.3942, 0.6498, 0.0401], ["O", 0.4122, 0.1835, 0.3299], ["O", 0.9029, 0.1442, 0.0202], ["O", 0.039, 0.355, 0.166], ["O", 0.9237, 0.5611, 0.1059], ["Ho", 0.4854, 0.0251, 0.7817], ["Ho", 0.7912, 0.8596, 0.7696], ["O", 0.6348, 0.1898, 0.4981], ["O", 0.4343, 0.8182, 0.282], ["Ho", 0.9662, 0.1493, 0.1965], ["Si", 0.1525, 0.4226, 0.2206], ["Si", 0.4069, 0.492, 0.4647], ["Si", 0.2197, 0.2355, 0.978], ["O", 0.8254, 0.0118, 0.4705], ["O", 0.6752, 0.172, 0.8798], ["O", 0.162, 0.1109, 0.7149], ["O", 0.6518, 0.8032, 0.2008]]}, "structure_after_r2scan": {"lattice_angstrom": [[11.741, -0.245, 0.096], [-0.245, 11.453, 0.132], [0.096, 0.132, 11.038]], "sites_fractional": [["O", 0.3545, 0.9371, 0.0943], ["Ho", 0.3136, 0.6867, 0.2139], ["Ho", 0.1635, 0.4808, 0.5051], ["Si", 0.9454, 0.254, 0.4312], ["Ho", 0.0126, 0.7118, 0.2264], ["Ho", 0.4954, 0.2911, 0.8852], ["O", 0.8521, 0.253, 0.3201], ["O", 0.1095, 0.355, 0.6491], ["O", 0.1765, 0.9792, 0.4689], ["O", 0.7925, 0.5313, 0.6088], ["O", 0.0367, 0.1597, 0.3934], ["O", 0.3228, 0.5666, 0.39], ["Si", 0.5536, 0.8715, 0.2695], ["Si", 0.2287, 0.043, 0.5836], ["O", 0.7498, 0.7891, 0.5256], ["Si", 0.7449, 0.2882, 0.8616], ["Ho", 0.1799, 0.9459, 0.0494], ["Ho", 0.7961, 0.8682, 0.3381], ["Ho", 0.7545, 0.1195, 0.6295], ["Ho", 0.9892, 0.9659, 0.5287], ["O", 0.9563, 0.8008, 0.6377], ["O", 0.9067, 0.5085, 0.8178], ["O", 0.6624, 0.6231, 0.9709], ["O", 0.8871, 0.7964, 0.1094], ["O", 0.1012, 0.5491, 0.2944], ["Ho", 0.5803, 0.8122, 0.5708], ["Ho", 0.989, 0.4481, 0.9754], ["O", 0.8594, 0.2635, 0.7885], ["O", 0.0933, 0.2894, 0.9407], ["Si", 0.3152, 0.8475, 0.728], ["O", 0.4751, 0.5811, 0.5656], ["O", 0.7914, 0.9131, 0.9291], ["Si", 0.9039, 0.8441, 0.9694], ["O", 0.2125, 0.3472, 0.3289], ["O", 0.7151, 0.4492, 0.1965], ["Ho", 0.73, 0.5635, 0.7921], ["O", 0.8936, 0.021, 0.7071], ["Ho", 0.9992, 0.1089, 0.8464], ["Ho", 0.6908, 0.12, 0.3366], ["O", 0.5621, 0.9344, 0.9697], ["O", 0.3094, 0.3336, 0.8984], ["O", 0.3315, 0.9744, 0.6529], ["O", 0.2542, 0.4796, 0.1385], ["Ho", 0.217, 0.1415, 0.3229], ["Ho", 0.0533, 0.6726, 0.7591], ["O", 0.5373, 0.3673, 0.0685], ["O", 0.0164, 0.9311, 0.9478], ["O", 0.464, 0.1233, 0.9835], ["O", 0.6707, 0.2139, 0.1611], ["Ho", 0.461, 0.2452, 0.5], ["O", 0.3446, 0.3933, 0.5565], ["O", 0.9877, 0.3922, 0.4366], ["O", 0.4426, 0.2043, 0.7209], ["O", 0.2525, 0.5716, 0.6689], ["O", 0.2056, 0.1121, 0.9161], ["O", 0.6305, 0.9649, 0.6784], ["O", 0.031, 0.5774, 0.5895], ["Ho", 0.9286, 0.4085, 0.6501], ["O", 0.969, 0.8292, 0.3808], ["Ho", 0.8892, 0.453, 0.2755], ["Ho", 0.8873, 0.6675, 0.5103], ["O", 0.8442, 0.6332, 0.3209], ["O", 0.4314, 0.5937, 0.8071], ["O", 0.5513, 0.9975, 0.1851], ["Ho", 0.3954, 0.3465, 0.2137], ["O", 0.2624, 0.2383, 0.1164], ["O", 0.6405, 0.731, 0.745], ["O", 0.4021, 0.8681, 0.8365], ["O", 0.2868, 0.1653, 0.5322], ["O", 0.8873, 0.2366, 0.5615], ["O", 0.7653, 0.3483, 0.9951], ["Ho", 0.2469, 0.2645, 0.7038], ["Si", 0.6691, 0.3467, 0.1105], ["Ho", 0.2906, 0.5356, 0.9416], ["Si", 0.4719, 0.0005, 0.06], ["O", 0.4901, 0.4155, 0.3816], ["O", 0.1127, 0.0527, 0.1845], ["O", 0.8077, 0.0234, 0.2135], ["O", 0.3871, 0.7606, 0.6387], ["O", 0.9021, 0.7408, 0.8698], ["O", 0.1904, 0.807, 0.7651], ["O", 0.6085, 0.9273, 0.3919], ["O", 0.6562, 0.3797, 0.8015], ["O", 0.121, 0.5709, 0.9174], ["Ho", 0.5282, 0.7365, 0.9204], ["Ho", 0.7248, 0.0507, 0.0377], ["Ho", 0.7494, 0.6417, 0.1338], ["Si", 0.3819, 0.6177, 0.6728], ["O", 0.1697, 0.7782, 0.1518], ["O", 0.3944, 0.6587, 0.0435], ["O", 0.4047, 0.1931, 0.3207], ["O", 0.8914, 0.1356, 0.0049], ["O", 0.037, 0.3614, 0.1743], ["O", 0.9215, 0.561, 0.1119], ["Ho", 0.4998, 0.0324, 0.7936], ["Ho", 0.8007, 0.8516, 0.7328], ["O", 0.6293, 0.1859, 0.503], ["O", 0.4387, 0.7987, 0.2978], ["Ho", 0.9581, 0.1454, 0.1826], ["Si", 0.1493, 0.4306, 0.2309], ["Si", 0.4123, 0.4935, 0.4668], ["Si", 0.2163, 0.2393, 0.9797], ["O", 0.8182, 0.0254, 0.4634], ["O", 0.6642, 0.1666, 0.8674], ["O", 0.1322, 0.0841, 0.6784], ["O", 0.6539, 0.7924, 0.2129]]}, "run_times": ["r²SCAN and HSE06 on the channel's crystal in our DFT code (4 atoms): 11 s on 16 vCPUs (Intel Xeon).", "melt, quench and vibrations of the glass with PET-MAD, 6 runs (106 atoms): 1,112 to 1,254 s each on 4 vCPUs (Intel Xeon).", "r²SCAN relaxation of the glass in our DFT code, 6 runs (106 atoms): 149 to 570 s each on 16 vCPUs (Intel Xeon).", "levels of the glass in our DFT code, once with HSE06 and twice with dielectric-dependent PBE0, 6 runs (106 atoms): 219 to 555 s each on 16 vCPUs (AMD EPYC, Intel Xeon).", "melt and quench of the insulator on the channel with PET-MAD, 10 runs (283 atoms): 516 to 6,582 s each on 16 vCPUs (AMD EPYC, Intel Xeon).", "r²SCAN relaxation of the stack in our DFT code, 10 runs (373 atoms): 454 to 994 s each on 16 vCPUs (Intel Xeon)."]}